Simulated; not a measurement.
{"formula": "Cs3PbHg2Cl9", "space_group": "P-3m1", "property": "refractive index and optical absorption", "method": {"name": "r²SCAN+rVV10 by independent particles, moved to HSE06's gap, without excitons, local fields, phonons or spin–orbit coupling", "program": "dft", "known_error": "In our tests on 54 crystals with direct gaps over 1.2 eV, it missed the refractive index measured below the gap by 3% on average, while Abbe numbers were about a quarter too high, and absorption near the edge was often only half the measured."}, "notes": ["If p, d or f levels of Pb and Hg form a band edge, spin–orbit coupling mixes them, which can brighten a weak or forbidden transition, though not one that parity forbids.", "The onsets share the error of HSE06's gap. In our tests on 150 semiconductors to which it gave 1 to 4 eV, HSE06 missed the measured gap by 0.3 eV on average, and was up to about 1 eV too narrow in ionic ones.", "In our tests on five halides of Tl or Pb, HSE06's gap with the coupling was 0.4 to 1.0 eV narrower than the measured one."], "caution": "Some of these results are doubtful; see the notes after them.", "structure": {"cell": {"a": 7.611, "c": 9.339}, "sites": [["Cs", "1a", 0, 0, 0], ["Cs", "2d", "1/3", "2/3", 0.3282], ["Pb", "1b", 0, 0, 0.5], ["Hg", "2d", "1/3", "2/3", 0.8422], ["Cl", "3e", 0.5, 0, 0], ["Cl", "6i", 0.1718, 0.8282, 0.6749]], "relaxed_in": "r²SCAN+rVV10", "starting_structure": "a calculated one from the Alexandria database"}, "values": {"refractive_index_at_long_wavelengths": 2.01, "electronic_permittivity": 4.03, "refractive_index_at_589_nm": 2.17, "refractive_index_at_589_nm_by_polarisation": {"across c": 2.15, "along c": 2.19}, "birefringence_at_long_wavelengths": 0.016, "birefringence_at_589_nm": 0.044, "abbe_number": null, "onset_of_direct_absorption_at_1_per_μm_eV": 2.75, "onset_above_band_gap_eV": 1.47, "onset_of_direct_absorption_at_10_per_μm_eV": 2.91, "direct_absorption_at_589_nm_per_μm": 0, "efficiency_of_an_ideal_solar_cell_0.5_μm_thick_by_direct_absorption_percent": 4.0}, "ground_state": {"method": "r²SCAN+rVV10", "program": "dft", "energy_above_hull_meV_per_atom": 7, "magnetic_order": "none"}, "notes_on_the_results": {"notes": ["Every transition is moved up by 0.69 eV, which makes the least direct gap 2.34 eV, as in HSE06. The band gap in HSE06 is 1.28 eV, and without phonons nothing is absorbed between the two.", "The transition across r²SCAN+rVV10's least direct gap, at A, is weak: its Kane energy 2|p|²/m is 0.29 eV, as a mean over polarisations (0.44 across c and 0.00 along c). That is summed over the 2 transitions within about 0.03 eV of the lowest. The first transition at that point whose mean Kane energy is 1 eV or more lies 0.60 eV higher.", "Direct absorption that is under 1 per μm, but can still matter in a thick piece, begins at the least direct gap of 2.34 eV.", "The polarisations' onsets lie close together: their spread, from where one reaches 1 per μm to where all do, is 0.08 eV.", "Up to 9 eV, the mean ε₂, smoothed by 0.1 eV, has peaks of 5.1 at 3.2 eV, 2.7 at 4.9 eV and 3.0 at 6.2 eV.", "The mean index rises by 0.2064 from 656 to 486 nm, for an Abbe number of 5.7, which doesn't count, since the crystal absorbs at or near those wavelengths.", "Sunlight (AM1.5G) offers 36.3 mA/cm² above the band gap of 1.28 eV, of which a film 500 nm thick on a mirror, with no reflection at its front, absorbs 4.6 by direct transitions. With only the radiative loss of a perfect absorber with that gap, a film's efficiency would be 4.0%. With so indirect a gap a real film also absorbs with a phonon's help, as silicon does, and could be far more efficient.", "Spin–orbit coupling, which is left out, narrows the least direct gap by 0.10 eV, and may move the onsets by as much.", "The remaining notes are on the crystal's structure and ground state.", "Spin–orbit coupling narrows the gap in r²SCAN+rVV10 little, if at all. In our tests on such compounds of Pb, Bi or Po, that gap was typically 20 to 30% narrower than HSE06's, which may itself be too wide."]}, "run_times": {"this_property": ["HSE06 single point with band energies (15 atoms, 36 k-points, bands at 3 k-points): 84 s on 16 vCPUs (Intel Xeon).", "r²SCAN+rVV10 single point with independent-particle optics (15 atoms, 100 k-points, 154 bands, k·p interpolation between the k-points): 2.1 min on 4 vCPUs (Intel Xeon).", "r²SCAN+rVV10 single point with independent-particle optics (15 atoms, 100 k-points, 1 k-point for the optics, 29 empty bands): 60 s on 4 vCPUs (Intel Xeon).", "Together these used 35 vCPU-minutes."]}}